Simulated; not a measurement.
{"formula": "SrFeF5", "space_group": "Immm", "property": "band gap", "method": {"name": "HSE06, without phonons or spin–orbit coupling", "program": "dft", "known_error": "In our tests on 44 magnetic insulators of 3d metals, HSE06 missed the measured gap, mostly an edge of absorption, by 0.7 eV on average, and was usually too wide."}, "notes": ["Whether the gap is direct is judged in the zone of the magnetic cell, which is twice as large as the crystal's primitive cell and folds its bands.", "Excitations within a partly filled d shell can absorb light far below this gap.", "The remaining notes are on the crystal's structure and ground state.", "r²SCAN+U can choose the wrong magnetic order, or give one to a crystal that really has none."], "values": {"band_gap_eV": 5.0, "gap_type": "direct", "least_direct_gap_eV": 5.0, "sizes_of_the_largest_moments_within_atomic_spheres_μB": {"Fe": 4.09, "F": 0.11}}, "structure": {"cell": {"a": 3.977, "b": 6.771, "c": 8.512}, "sites": [["Sr", "2a", 0, 0, 0], ["Fe", "2c", 0.5, 0.5, 0], ["F", "2d", 0.5, 0, 0.5], ["F", "4h", 0, 0.2882, 0.5], ["F", "4i", 0, 0, 0.2782]], "relaxed_in": "r²SCAN+U (U = 2.5 eV on Fe)", "starting_structure": "a calculated one from the Open Quantum Materials Database"}, "ground_state": {"method": "r²SCAN+U", "program": "dft", "energy_above_hull_meV_per_atom": 45, "band_gap_eV": 3.68, "magnetic_order": "antiferromagnetic"}, "notes_on_the_results": {"notes": ["The remaining notes are on the crystal's structure and ground state.", "The crystal's relaxation began in space group C2/m with 7 atoms in the primitive cell, and ended within 0.03 Å of the higher symmetry of space group Immm.", "The crystal lies 45 meV per atom above another structure of this formula, a measured one (COD 1525539) in space group P2_1/c."]}, "run_times": {"this_property": ["HSE06 single point with band energies (14 atoms, 36 k-points, bands at 8 k-points, spin-polarised): 30 s on 16 vCPUs (AMD EPYC)."]}}